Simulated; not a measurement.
{"formula": "AgBi4F13", "space_group": "I-4", "property": "point defect", "of": {"defect": "F vacancy", "site": ["F", "8g", 0.0665, 0.3588, 0.8935]}, "method": {"name": "HSE06 supercell at one k-point, with the atoms held where r²SCAN left them after a search in PBEsol, and corrected for its size", "program": "VASP 6.6.1, with our DFT code for the band gap and the permittivities, and pydefect 0.10.1 for the correction", "known_error": "Seven anion vacancies' levels were 0.5 eV from measured ones on average."}, "notes": ["A charge more negative than −1 would be unusual for this defect, and isn't counted.", "In such a compound of Bi, HSE06's gap may be too wide as well as too narrow, and the levels' depths err with it.", "The remaining notes are on the crystal's structure and ground state.", "r²SCAN puts Cu's and Ag's filled d levels too high, so such a compound's gap is typically 1 to 2 eV too narrow, and can close.", "With spin–orbit coupling a gap in r²SCAN is usually too narrow, so it needn't be nearer the real one than the gap without."], "caution": "Some of these results are doubtful; see the notes after them.", "values": {"host_band_gap_eV": 5.66, "stable_charges": [1, -1], "further_charges_may_be_stable": true, "transition_levels": [{"charges": "+1/-1", "above_valence_band_eV": 3.8, "below_conduction_band_eV": 1.86}]}, "structure": {"cell": {"a": 9.093, "c": 6.043}, "sites": [["Ag", "2a", 0, 0, 0], ["Bi", "8g", 0.0618, 0.2976, 0.5095], ["F", "2c", 0, 0.5, 0.25], ["F", "8g", 0.0665, 0.3588, 0.8935], ["F", "8g", 0.0834, 0.8588, 0.6871], ["F", "8g", 0.1204, 0.7704, 0.2765]], "relaxed_in": "r²SCAN", "starting_structure": "a guess, made by putting other elements into another crystal's structure, and relaxing or resizing it with learned potentials"}, "ground_state": {"method": "r²SCAN", "program": "our DFT code", "energy_above_hull_meV_per_atom": 0, "magnetic_order": "none"}, "notes_on_the_results": {"notes": ["Charges from +1 to −3 were calculated, in a supercell of 72 atoms whose images lie 10.9 Å apart. There, at one mean-value k-point, away from Γ, VASP relaxed 13 defect structures with PBEsol, and then, with r²SCAN, the best at each charge that the defect held. A relaxation stops, often at its first step in the second functional, once it is predicted to gain under 4 meV more in the first or 8 meV in the second, and that gain is counted. One that runs out of steps may have up to 50 meV left. The size correction (after Kumagai and Oba) uses a static permittivity of 20 to 36 by axis. Of three sites it is on the one that is lowest at a charge of +1, by 0.05 and 0.08 eV in PBEsol. Its other charges were started only there, and on another site its levels may differ. Of the four sites that F has, only three were calculated.", "VASP then ran HSE06 on five of the defect's structures and on the perfect cell, with the atoms held. Those are the states that were stable in r²SCAN or might become so, and the hybrid hasn't tested any other charge. The valence-band top is the perfect cell's highest level, moved by r²SCAN's step from its k-point to the true top, and the gap of 5.7 eV is HSE06's by our DFT code. These values leave out spin–orbit coupling, which narrows the ground state's gap by 0.84 eV.", "The study in r²SCAN has these doubts. At a charge of −3, but for the move of the conduction-band bottom to HSE06's, electrons are bound hardly more deeply than in the perfect crystal, if at all, and may lie on the host. So that charge isn't counted. Whether a charge more negative than −1 is stable isn't known, since that turns on an energy that this method can't give. The hybrid ran only on its structures, so a level beside a charge of −3 isn't settled here either.", "As the Fermi level rises through the gap, the defect's charge seems to go from +1 to −1, then −3. (+1/−1) lies 3.80 eV above the valence-band top and 1.86 eV below the conduction-band bottom. It takes more than one electron at once (negative U), and there the charge 0 lies 0.43 eV higher. (−1/−3) isn't settled, and came out 4.36 eV above the valence-band top and 1.31 eV below the conduction-band bottom. It takes more than one electron at once (negative U), and there the charge −2 lies 0.32 eV higher.", "Counting from the valence-band top, the study from r²SCAN's energies, in the same gap, has (+1/−1) at 3.78 eV; (−1/−3) at 4.35 eV. Not all of that study's levels are settled.", "At a charge of +1, its 3 nearest Bi (at first 2.30 to 2.62 Å away) move about 0.2 Å outwards, and its 6 nearest F (at first 2.58 to 2.75 Å away) move by up to 0.2 Å inwards. At a charge of −1, its 3 nearest Bi (at first 2.30 to 2.62 Å away) move by up to 0.1 Å outwards and 0.4 Å inwards, and its 6 nearest F (at first 2.58 to 2.75 Å away) move by up to 0.2 Å outwards and 0.1 Å inwards. At a charge of −3, its 3 nearest Bi (at first 2.30 to 2.62 Å away) move by 0.2 to 0.8 Å inwards, and its 6 nearest F (at first 2.58 to 2.75 Å away) move by up to 0.5 Å outwards and 0.2 Å inwards.", "At a charge of −3 the defect has more electrons than its kind usually holds. The extra electrons may be trapped on the host's atoms beside it, and no run shows whether they would be lower if trapped far away."]}, "run_times": {"this_property": ["Our DFT code, r²SCAN single point (18 atoms, 45 k-points): 11 s on 4 vCPUs (AMD EPYC).", "Our DFT code, HSE06 single point with band energies (18 atoms, 3×3×3 k-mesh, bands at 3 k-points): 54 s on 16 vCPUs (AMD EPYC).", "Our DFT code, r²SCAN single point with band energies (18 atoms, 5×5×5 k-mesh, bands at 4 k-points): 29 s on 4 vCPUs (Intel Xeon).", "Our DFT code, r²SCAN DFPT Γ-point phonons, permittivity and Born charges with their ground state (18 atoms, 45 k-points, further k-points of its own for the field's response): 49 s on 16 vCPUs (AMD EPYC).", "pydefect, finite-size charge corrections, 18 runs: 2 to 3 s each on 4 vCPUs, summing to 44 s.", "Its runs, timed or not, include those on the perfect crystal, and the semilocal search for the defect's structures."]}}